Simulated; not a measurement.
{"formula": "Cd2BeO3", "space_group": "Cmc2_1", "property": "point defect", "of": {"defect": "F on O's site", "site": ["O", "8b", 0.1367, 0.1936, 0.5453]}, "method": {"name": "HSE06 supercell at one k-point, with the atoms held where r²SCAN left them after a search in PBEsol, and corrected for its size", "program": "VASP 6.6.1, with our DFT code for the band gap and the permittivities, and pydefect 0.10.1 for the correction"}, "notes": ["Charges from +1 to −1 were calculated, in a supercell of 72 atoms whose images lie 9.9 Å apart. There, at one mean-value k-point, away from Γ, VASP relaxed eleven defect structures with PBEsol, and then, with r²SCAN, the best at each charge that the defect held. A relaxation stops, often at its first step in the second functional, once it is predicted to gain under 4 meV more in the first or 8 meV in the second, and that gain is counted. One that runs out of steps may have up to 50 meV left. The size correction (after Kumagai and Oba) uses a static permittivity of 9.6 to 14.1 by axis. Of two sites it is on the one that is lowest at a charge of +1, by 0.13 eV in PBEsol. Its other charges were started only there, and on another site its levels may differ.", "Only the nearest neighbours are listed, so longer bonds may be left out.", "A shallow level's depth isn't the hybrid's own, since the model takes its mass and permittivity from the study in r²SCAN.", "The remaining notes are on the crystal's structure and ground state.", "The gap of an oxide of Zn, Cd, In or tetravalent Sn in r²SCAN is often half the real one."], "caution": "Some of these results are doubtful; see the notes after them.", "structure": {"cell": {"a": 10.066, "b": 5.78, "c": 4.972}, "sites": [["Cd", "8b", 0.1554, 0.186, 0], ["Be", "4a", 0, 0.3484, 0.4795], ["O", "4a", 0, 0.4127, 0.1562], ["O", "8b", 0.1367, 0.1936, 0.5453]], "relaxed_in": "r²SCAN", "starting_structure": "a calculated one from the Alexandria database"}, "values": {"host_band_gap_eV": 2.15, "stable_charges": [1, 0], "further_charges_may_be_stable": true, "transition_levels": [{"charges": "+1/0", "above_valence_band_eV": 2.12, "below_conduction_band_eV": 0.03, "kind": "shallow donor"}]}, "ground_state": {"method": "r²SCAN", "program": "our DFT code", "energy_above_hull_meV_per_atom": 82, "magnetic_order": "none"}, "notes_on_the_results": {"notes": ["VASP then ran HSE06 on two of the defect's structures and on the perfect cell, with the atoms held. Those are the states that were stable in r²SCAN or might become so, and the hybrid hasn't tested any other charge. The valence-band top is the perfect cell's highest level, moved by r²SCAN's step from its k-point to the true top, and the gap of 2.1 eV is HSE06's by our DFT code.", "As the Fermi level rises through the gap, the defect's charge goes from +1 to 0. (+1/0) is shallow: no deeper state of its electron was found, and a hydrogen-like model with a calculated band mass of 0.26 free-electron masses binds it by roughly 0.03 eV. No negative state was found to be stable in the gap.", "Counting from the valence-band top, the study from r²SCAN's energies, in the same gap, has (+1/0) shallow, about 0.03 eV from the conduction-band bottom by a hydrogen-like model.", "At a charge of +1, it has 1 Be at 1.75 Å and 3 Cd at 2.39 to 2.42 Å, where O had 1 Be at 1.67 Å and 3 Cd at 2.21 to 2.27 Å.", "In HSE06 some of the charge is in a band at a charge of 0, so that state is left out.", "At a charge of −1 the extra electrons spread widely from each of the search's usual starting structures that settled in PBEsol, whose conduction band lies too low. So three distorted starting structures were relaxed again at a k-point where that band lies 1.07 eV higher. The lowest structure that kept those electrons localised was relaxed in r²SCAN at the usual k-point, but gave no such state there. A DX centre isn't ruled out.", "These further numbers aren't settled. A state at a charge of 0 isn't counted, since some of the charge is in a band. If it is counted, then by HSE06's own states, at +1 and 0, (+1/0) lies 0.40 eV inside the conduction band. The energy of so spread an electron depends on the cell. At its one k-point, the perfect crystal's lowest empty level lies 0.78 eV above the conduction-band bottom, and the electron gains up to 0.15 eV by exchange with itself."], "on_the_method": {"known_error": "Twenty donors' levels were 0.13 eV from measured ones on average, but the eight deeper than 0.1 eV were 0.3 off and the worst 1.2."}}, "run_times": {"this_property": ["Our DFT code, r²SCAN single point (12 atoms, 72 k-points): 12 s on 4 vCPUs (Intel Xeon Platinum 8259CL).", "Our DFT code, HSE06 single point with band energies (12 atoms, 150 k-points, bands at 3 k-points): 47 s on 16 vCPUs (AMD EPYC).", "Our DFT code, r²SCAN single point with band energies (12 atoms, 150 k-points, bands at 4 k-points): 7 s on 4 vCPUs (AMD EPYC 9R45).", "Our DFT code, r²SCAN DFPT Γ-point phonons, permittivity and Born charges with their ground state (12 atoms, 160 k-points, further k-points of its own for the field's response): 1.7 min on 16 vCPUs (AMD EPYC).", "pydefect, finite-size charge corrections, 12 runs: 2 to 5 s each on 4 vCPUs, summing to 37 s.", "Its runs, timed or not, include those on the perfect crystal, and the semilocal search for the defect's structures."]}}